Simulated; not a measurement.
{"film": "amorphous Ga–Zn oxide (Ga:Zn = 5:1)", "defect": "an oxygen vacancy", "method": "Plane-wave PAW DFT in VASP 6.6.1, with the potentials In_d, Ga_d_GW, Zn, O and H, at 450 eV, in a periodic amorphous cell of about 72 metal atoms, made self-consistent at the one k-point (¼, ¼, ¼). Each run begins with a rough one in PBEsol, which in a charged cell gives a BRMIX warning, as it starts from neutral atoms. Every run is a single point at a structure that r²SCAN relaxed in our DFT code, in a cell that a learned potential had quenched. A defect's structure is a minimum from a search about one site. It needn't be the lowest there, nor its charge the stable one. The cell has one defect for about 100 O, and a uniform background cancels any charge. Its O are matched to the perfect film's by the least movement, which also names any vacant site, and a distance from the defect is from the nearest of that site and its H. r²SCAN and LAK are meta-GGAs, and HSE06 is a screened hybrid. A quadrupole coupling, as NMR sees it, is C_Q = eQV_zz/h, where V_zz is the largest principal value in size of the electric field gradient at the nucleus, with the atoms at rest and no spin. η is that tensor's asymmetry, from 0 to 1, and near 1 the sign of C_Q means little. Q is 2.85783 for ²H, −25.58 for ¹⁷O, 772 for ¹¹⁵In, 107 for ⁷¹Ga and 122 for ⁶⁷Zn, in mb (Pyykkö, Mol. Phys. 116, 1328, 2018), the last good to 8%. The cores are frozen, so their polarisation is left out. The atoms described are any H, any hydroxyl's O, the nearest metal to any H on metal and, where electrons are trapped, the nearby metal or pair of metals whose spheres gain most s electrons in r²SCAN. Beside an H, those must also match the metals that hold the electrons in our DFT code. If that leaves no O or no metal, the most changed one is added, which is that within 4 Å whose 1s level the defect moves most, up or down. In, Ga and Zn count as bonded to O within 2.65, 2.35 and 2.5 Å, and to H within 2.45, 2.2 and 2.25, and H to O within 1.3.", "film's_making": "The film is modelled by 8 cubic, periodic and stoichiometric cells of 174 atoms, with no surface and no hydrogen of their own. A learned potential cooled each from a melt, at 10 K/ps from 1,900 to 700 K, at no pressure. r²SCAN relaxed the cells to zero pressure, though a cube keeps a shear stress of about 1 GPa, and aged them: it put a vacancy (neutral, and +2) or a proton at each O, or a hydride beside each metal atom, relaxed, undid that and relaxed again, and kept any form that was over 0.04 eV lower with no O–O or metal–metal bond. A wider search can still find lower ones. A sputtered or ALD film isn't made so, and its structure may differ.", "known_errors": "Against PySCF's r²SCAN with all electrons in 11 small molecules, the gradients at In, Ga and Zn were on average 10 to 12% too small with the usual potentials, and 2 to 4% with semicore ones, which free the next s and p shells. With either they were about 4% too small at O, and 3% too large at H. In four cells of amorphous InGaZnO₄, semicore potentials raised In's by 10%, Ga's by 9% and Zn's by 4%. No value here is corrected for that. In five defects' cells with the usual potentials, a cutoff of 600 eV or four k-points moved an element's in r²SCAN by under 1% on average. No larger cell was tried, and no second code has repeated a film.", "lab_check": "Against seven measured couplings of Zn, Ga and O in crystalline oxides and hydroxides, r²SCAN's median miss was 20%, which misses our bar of 15%, LAK's 20% and HSE06's 18%. r²SCAN's were 20 to 26% too small at three Ga, 43% at the one Zn, and up to 17% too large at three O. With semicore potentials, which we tried afterwards, its median miss was 18%. We found none at In or H, or in a film.", "series": "Quadrupole couplings: oxygen vacancies in amorphous Ga–Zn oxide (Ga:Zn = 5:1)", "cell": {"name": "cell 8, site 133", "atoms_with_no_defect": "Ga60 Zn12 O102", "side_Å": 12.8, "film's_density_g/cm³": 5.2}, "charge": "+2", "metals_about_the_vacant_site_in_the_perfect_film": "Ga3", "atoms_within_4_Å_of_the_defect_or_described_below,_by_their_numbers_in_this_cell,_xyz_in_Å": "the vacant site: 0.00 0.00 0.00; O 170: -0.11 1.26 -0.71; Ga 43: -0.15 1.34 1.14; Ga 51: -0.69 -0.08 -1.87; O 90: 1.53 0.45 1.60; Ga 14: 1.98 -1.12 0.67; O 119: 0.50 -2.23 0.96; O 172: -1.29 0.04 2.14; O 78: -0.82 -1.91 -1.85; O 167: 0.78 0.37 -2.88; O 114: 2.39 -1.49 -1.09; Ga 48: 1.19 2.16 -1.96; Ga 53: -0.16 -3.16 -0.51; O 132: -2.43 0.56 -2.17; O 93: -1.74 2.41 1.47; O 152: 2.78 1.38 -1.31; O 91: 0.82 2.89 1.65; Ga 36: 2.60 -0.18 -2.41; O 171: -3.44 -1.19 0.44; Ga 2: -3.09 -0.30 1.99; Ga 28: -0.61 -0.49 3.80", "about_this_form": ["A wider search in r²SCAN has since found a lower form at this site and charge."], "nuclei": [{"nucleus": "¹⁷O of atom 170", "is": "the most changed O within 4 Å", "neighbours_(and_how_many_O_each_metal_has)": "Ga at 1.85 Å (5 O), Ga at 1.87 Å (4 O), Ga at 2.02 Å (5 O)", "from_the_defect_Å": 1.45, "in_the_perfect_film": "Ga at 1.83 Å (5 O), Ga at 1.84 Å (4 O), Zn at 2.01 Å (5 O)", "moved_from_there_Å": 1.26, "in_the_perfect_film_in_r²SCAN": {"C_Q_MHz": 2.98, "η": 0.89}, "C_Q_MHz": {"r²SCAN": 5.9, "LAK": 5.63, "HSE06": 6.06}, "η": {"r²SCAN": 0.17, "LAK": 0.2, "HSE06": 0.15}}, {"nucleus": "⁷¹Ga of atom 51", "is": "the most changed metal within 4 Å", "neighbours": "O at 1.84, 1.84, 1.87 and 1.87 Å; nearest metal Ga at 2.92 Å", "from_the_defect_Å": 2.0, "in_the_perfect_film": "O at 1.83, 1.85, 1.86 and 1.89 Å; nearest metal Ga at 3.03 Å", "moved_from_there_Å": 0.22, "in_the_perfect_film_in_r²SCAN": {"C_Q_MHz": -8.0, "η": 0.48}, "C_Q_MHz": {"r²SCAN": 27.5, "LAK": 27.4, "HSE06": 28.3}, "η": {"r²SCAN": 0.27, "LAK": 0.27, "HSE06": 0.28}}], "other_atoms_within_4_Å": {"columns": "the atom (and its neighbours), its distance from the defect in Å, C_Q in MHz in the perfect film in r²SCAN, the same here in r²SCAN, LAK and HSE06, and η here in r²SCAN", "rows": ["Ga 43 (5 O, was 4 O) 1.77 -18.6 -6.4 -6.3 -6.4 0.69", "O 90 (Ga3) 2.26 -5.23 5.14 4.87 5.30 0.55", "Ga 14 (4 O) 2.38 18.5 -14.6 -14.6 -15.4 0.97", "O 119 (Ga3) 2.48 7.09 6.24 5.85 6.44 0.02", "O 172 (Ga3) 2.50 -4.26 6.53 6.24 6.64 0.40", "O 78 (Ga3) 2.79 5.93 6.49 6.10 6.67 0.12", "O 167 (Ga4) 3.01 -3.70 -2.99 -2.84 -3.09 0.29", "O 114 (Ga3) 3.02 4.78 4.71 4.44 4.87 0.97", "Ga 48 (5 O) 3.15 23.8 -14.5 -14.6 -15.1 0.88", "Ga 53 (5 O) 3.20 -14.2 -18.4 -18.6 -19.1 0.27", "O 132 (Ga3) 3.30 5.82 5.68 5.30 5.90 0.12", "O 93 (Ga3) 3.31 5.43 5.11 4.85 5.27 0.75", "O 152 (Ga3) 3.37 5.90 6.27 5.95 6.43 0.27", "O 91 (Ga3) 3.43 5.16 4.34 4.01 4.52 0.81", "Ga 36 (5 O) 3.55 -16.2 -16.1 -16.1 -16.5 0.98", "O 171 (Ga3) 3.67 5.50 5.41 5.00 5.66 0.20", "Ga 2 (4 O) 3.69 21.0 18.4 18.4 18.9 0.50", "Ga 28 (5 O) 3.88 -19.8 -10.6 -10.8 -11.1 0.71"]}, "run_times": ["r²SCAN ground state, with core levels and field gradients, in VASP, 2 runs (173 to 174 atoms): 602 to 838 s each on 16 vCPUs (AMD EPYC, Intel Xeon).", "LAK ground state, with core levels and field gradients, in VASP (173 atoms): 777 s on 16 vCPUs (AMD EPYC).", "HSE06 ground state, with core levels and field gradients, in VASP (173 atoms): 3,413 s on 16 vCPUs (Intel Xeon)."]}